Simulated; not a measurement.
{"formula": "La8Ru2C", "space_group": "C2/m", "property": "orbital make-up of the electronic states", "method": {"name": "r²SCAN, with Löwdin's projections of the states", "program": "our DFT code", "known_error": "In our tests on 61 crystals, our DFT code and VASP agreed within 0.05 eV on a centre and 1 point on a share nine times in ten, but another choice of orbitals often changes a share by 10 to 60% of itself, and typically moves a centre by 0.1 eV, or by 0.3 for an early metal's d and 0.7 for a metal's p."}, "notes": ["Our DFT code projects the states on free atoms' orbitals, made orthogonal by Löwdin's method, and our own script averages over energy, so counts and shares are approximate.", "A shell's centre is the mean energy of the middle 80% of its filled states, over all its element's atoms, and its marks are the means around their 10% and 90% points. Its count includes its share of the bonds, so a formally empty shell has one too.", "Energies are from the Fermi level, and states are counted down to −12 eV, or −17 for La 5d and C 2p. A shell may have gaps between its marks, so its centre is a mean and needn't be a level. Weight in a distant band can pull a mark far out, and the centre too.", "Densities of states are of both spins, and are converged to about 5%, except beside narrow peaks and in dips. Those at the Fermi level are averaged over about 0.1 eV, so beside a steep edge they take in its tail.", "The rest of the states lies in shells that aren't named, such as most elements' outer s, or in no orbital, as between the atoms. Most metals' empty p shells aren't projected on, so their neighbours' counts and shares take in part of that weight.", "The d shell of La is wide enough to take in part of the neighbours' states, so its weight in the filled states and at the Fermi level can be too high.", "The f shell of La is empty in the free atom, so its count is mixed in from other states, and its weight in the filled states and at the Fermi level depends much on the projection."], "caution": "The crystal's structure or ground state is in some doubt; see the notes after the results.", "structure": {"cell": {"a": 19.327, "b": 3.877, "c": 9.06, "beta": 91.41}, "sites": [["La", "4i", 0.1009, 0, 0.5382], ["La", "4i", 0.1358, 0, 0.9554], ["La", "4i", 0.2728, 0, 0.6685], ["La", "4i", 0.4838, 0, 0.8045], ["Ru", "4i", 0.3469, 0, 0.2849], ["C", "2a", 0, 0, 0]], "relaxed_in": "r²SCAN", "starting_structure": "a calculated one from the Alexandria database"}, "values": {"filled_shells": {"La 5d": {"electrons_per_atom": 2.1, "centre_eV": -1.45, "lower_mark_eV": -3.2, "upper_mark_eV": -0.2}, "La 4f": {"electrons_per_atom": 0.2, "centre_eV": -1.45, "lower_mark_eV": -2.6, "upper_mark_eV": -0.2}, "Ru 4d": {"electrons_per_atom": 7.4, "centre_eV": -2.05, "lower_mark_eV": -2.7, "upper_mark_eV": -1.3}, "C 2p": {"electrons_per_atom": 3.1, "centre_eV": -1.88, "lower_mark_eV": -2.6, "upper_mark_eV": -1.0}}, "states_at_the_fermi_level_per_eV_per_atom": 0.93, "mean_states_per_eV_per_atom_in_ranges_from_the_fermi_level": {"−1.5 to 0 eV": 0.82, "−0.3 to 0 eV": 0.97, "0 to 0.3 eV": 1.0, "0 to 1.5 eV": 1.17}, "shares_at_the_fermi_level_percent": {"La 5d": 71, "Ru 4d": 7, "La 4f": 6, "C 2p": 2, "the rest": 14}, "states_at_the_fermi_level_per_eV_per_atom_of_its_element": {"La 5d": 0.91, "La 4f": 0.078, "Ru 4d": 0.38, "C 2p": 0.2}}, "ground_state": {"method": "r²SCAN", "program": "our DFT code", "energy_above_hull_meV_per_atom": 87, "magnetic_order": "ferromagnetic"}, "notes_on_the_results": {"notes": ["Within 1.5 eV of the Fermi level the density of states, per eV and atom and averaged over about 0.1 eV, is highest (1.37) at +1.25 eV. Within 1.5 eV of the Fermi level it is lowest (0.34) at −1.15 eV.", "The remaining notes are on the crystal's structure and ground state.", "Started from a learned potential's guess instead, DFT relaxes the crystal into another form, with space group C2/m and 31.74 Å³ per atom, which is 14 meV per atom lower, and which the energy above the hull doesn't count.", "DFT often gives a metal weak moments that the real one lacks, so this one's may not be real."]}, "run_times": {"this_property": ["Our DFT code, r²SCAN single point with density of states (11 atoms, 324 k-points, 2,312-point k-mesh for the density of states, spin-polarised): 7.6 min on 16 vCPUs (AMD EPYC).", "Our DFT code, r²SCAN single point with density of states (11 atoms, 324 k-points, 2,312-point k-mesh for the density of states, spin-polarised): 8.3 min on 32 vCPUs (AMD EPYC).", "Our DFT code, r²SCAN single point with density of states, with its SCF unconverged (11 atoms, 324 k-points, 2,312-point k-mesh for the density of states, spin-polarised): 5.8 min on 16 vCPUs (AMD EPYC).", "Together these used 8.0 vCPU-hours."]}}